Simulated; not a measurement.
{"formula": "CsAuI3", "space_group": "I4/mmm", "property": "infrared spectrum", "method": {"name": "r²SCAN+rVV10, from the harmonic vibrations at Γ and the Born charges, with the response to a field in r²SCAN", "program": "dft", "known_error": "In our tests of r²SCAN on 200 measured infrared and Raman lines of 41 crystals, half of the frequencies were within 1.6% and nine in ten within 7%, soft ones worst, but no intensity was compared with a measurement."}, "notes": ["By symmetry, the optical modes are 2A1g + 2B1g + B2g + 3Eg, seen in Raman spectra alone; 4A2u + 5Eu, seen in infrared spectra alone; and A2g + B1u, seen in neither.", "Only a few kinds of bond are examined in naming a mode's motion, so it may also stretch others.", "The lines are at their harmonic, transverse frequencies. Stability away from Γ wasn't calculated. Intensities are areas, averaged over directions and for a mole of the formula as it's written. A relative one has the largest as 100, and is null where symmetry forbids the line. Brackets give the direction of the field that is absorbed. Only the main shares of the kinetic energy are given.", "The values leave out spin–orbit coupling."], "caution": "The crystal's structure or ground state is in some doubt; see the notes after the results.", "structure": {"cell": {"a": 8.216, "c": 11.992}, "sites": [["Cs", "4d", 0, 0.5, 0.25], ["Au", "2a", 0, 0, 0], ["Au", "2b", 0, 0, 0.5], ["I", "4e", 0, 0, 0.2183], ["I", "8h", 0.2689, 0.2689, 0]], "relaxed_in": "r²SCAN+rVV10", "starting_structure": "a measured one from the Crystallography Open Database"}, "values": {"infrared_active_lines": 9, "strongest_line_cm-1": 47, "its_intensity_km_per_mol": 36.8, "total_intensity_km_per_mol": 133, "highest_polar_longitudinal_frequency_cm-1": 193, "lines": [{"frequency_cm-1": 25, "symmetry": "A2g", "relative_intensity": null, "raman_active": false, "kinetic_energy": "I 100%"}, {"frequency_cm-1": 27, "symmetry": "Eg", "relative_intensity": null, "raman_active": true, "kinetic_energy": "I 98%"}, {"frequency_cm-1": 34, "symmetry": "Eg", "relative_intensity": null, "raman_active": true, "kinetic_energy": "Cs 78%, I 22%"}, {"frequency_cm-1": 34, "symmetry": "B1g", "relative_intensity": null, "raman_active": true, "kinetic_energy": "Cs 97%"}, {"frequency_cm-1": 35, "symmetry": "A2u (∥ c)", "relative_intensity": 37, "raman_active": false, "kinetic_energy": "Cs 75%"}, {"frequency_cm-1": 37, "symmetry": "Eu (⊥ c)", "relative_intensity": 65, "raman_active": false, "kinetic_energy": "Cs 74%, Au 17%"}, {"frequency_cm-1": 45, "symmetry": "B1u", "relative_intensity": null, "raman_active": false, "kinetic_energy": "I 100%"}, {"frequency_cm-1": 47, "symmetry": "Eu (⊥ c)", "relative_intensity": 100, "raman_active": false, "kinetic_energy": "I 69%, Au 31%"}, {"frequency_cm-1": 56, "symmetry": "Eg", "relative_intensity": null, "raman_active": true, "kinetic_energy": "I 80%, Cs 20%"}, {"frequency_cm-1": 59, "symmetry": "A2u (∥ c)", "relative_intensity": 5, "raman_active": false, "kinetic_energy": "I 60%, Au 35%"}, {"frequency_cm-1": 63, "symmetry": "Eu (⊥ c)", "relative_intensity": 16, "raman_active": false, "kinetic_energy": "I 52%, Au 42%"}, {"frequency_cm-1": 72, "symmetry": "A2u (∥ c)", "relative_intensity": 12, "raman_active": false, "kinetic_energy": "Au 71%, I 27%"}, {"frequency_cm-1": 75, "symmetry": "B1g", "relative_intensity": null, "raman_active": true, "kinetic_energy": "I 97%"}, {"frequency_cm-1": 85, "symmetry": "Eu (⊥ c)", "relative_intensity": 29, "raman_active": false, "kinetic_energy": "I 68%, Au 31%"}, {"frequency_cm-1": 96, "symmetry": "B2g", "relative_intensity": null, "raman_active": true, "kinetic_energy": "I 100%", "motion": "stretches Au–I"}, {"frequency_cm-1": 122, "symmetry": "A1g", "relative_intensity": null, "raman_active": true, "kinetic_energy": "I 100%", "motion": "stretches Au–I"}, {"frequency_cm-1": 155, "symmetry": "A1g", "relative_intensity": null, "raman_active": true, "kinetic_energy": "I 100%", "motion": "stretches Au–I"}, {"frequency_cm-1": 177, "symmetry": "Eu (⊥ c)", "relative_intensity": 43, "raman_active": false, "kinetic_energy": "Au 51%, I 49%", "motion": "stretches Au–I"}, {"frequency_cm-1": 191, "symmetry": "A2u (∥ c)", "relative_intensity": 54, "raman_active": false, "kinetic_energy": "Au 52%, I 48%", "motion": "stretches Au–I"}]}, "ground_state": {"method": "r²SCAN+rVV10", "program": "dft", "energy_above_hull_meV_per_atom": 0, "magnetic_order": "none"}, "notes_on_the_results": {"notes": ["The Born charges, as means over directions and each element's atoms, are 1.38 for Cs, 0.43 for Au and −0.60 for I. A line's dipole needn't follow from the mean Born charges, since their principal values run from −1.79 to 2.07 for Au and from −1.35 to 0.17 for I.", "The remaining notes are on the crystal's structure and ground state.", "Only estimates put some other structures of this formula higher, so one may still be lower. They rest partly on a stored DFT result in the DFT code's r²SCAN, shifted by a fit to the scale of the DFT code's r²SCAN+rVV10, and partly on a structure that a learned potential relaxed, and DFT didn't.", "In our tests on compounds of Rh, Ir, Pd, Pt or Au with oxygen or a halogen, so narrow a gap in r²SCAN+rVV10 was typically 45 to 65% narrower than HSE06's, which may itself be too wide."]}, "run_times": {"this_property": ["r²SCAN+rVV10 finite-difference Γ-point phonons with their ground state (10 atoms, 5×5×5 k-mesh): 1.7 min on 16 vCPUs (AMD EPYC).", "r²SCAN DFPT permittivity and Born charges with their ground state (10 atoms, 5×5×5 k-mesh, 9×9×9 k-mesh for the density and further k-points of its own for the field's response): 91 s on 16 vCPUs (AMD EPYC).", "Together these used 51 vCPU-minutes."]}}